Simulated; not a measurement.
{"formula": "La4Ni13C4", "space_group": "Cmmm", "property": "Bader charges", "method": {"name": "r²SCAN, with Bader's analysis of the density", "program": "our DFT code", "known_error": "In our tests on over 100 crystals, our DFT code's and VASP's mean charges of an element differed by 0.01 e in the median, and by about 0.3 e at most, in perchlorates, where our DFT code's match a calculation with all the electrons."}, "notes": ["Sites are numbered by element in the order of the structure's list, and are given only where an element's atoms differ by 0.05 e or more.", "A Bader charge is not an oxidation state: in a salt it's usually smaller, and in an alloy it also counts how the atoms share the space.", "Our own script averages the atoms' charges, and gives any maximum of the density on a bond between two like atoms of a non-metal or metalloid to those atoms.", "Electrons between the atoms, as in an electride, count as an atom's unless the density has a maximum there."], "values": {"mean_charges_e": {"La": 1.43, "Ni": -0.14, "C": -0.98}, "charges_of_unlike_sites_e": {"La1": 1.51, "La2": 1.35, "Ni1": -0.31, "Ni2": 0.05, "Ni3": -0.38, "Ni4": -0.06, "Ni5": -0.14, "C1": -1.13, "C2": -0.84}, "mean_basin_volumes_Å3": {"La": 19.3, "Ni": 13.0, "C": 9.7}}, "structure": {"cell": {"a": 11.93, "b": 12.044, "c": 3.967}, "sites": [["La", "4g", 0.1578, 0, 0], ["La", "4i", 0, 0.3099, 0], ["Ni", "2c", 0.5, 0, 0.5], ["Ni", "4e", 0.25, 0.25, 0], ["Ni", "4g", 0.3804, 0, 0], ["Ni", "8q", 0.1092, 0.1756, 0.5], ["Ni", "8q", 0.18, 0.3902, 0.5], ["C", "4f", 0.25, 0.25, 0.5], ["C", "4j", 0, 0.0563, 0.5]], "relaxed_in": "r²SCAN", "starting_structure": "a calculated one from the Alexandria database"}, "ground_state": {"method": "r²SCAN", "program": "our DFT code", "energy_above_hull_meV_per_atom": 32, "magnetic_order": "none"}, "run_times": {"this_property": ["Our DFT code, r²SCAN single point with Bader charges (21 atoms, 324 k-points): 49 s on 16 vCPUs (Intel Xeon)."]}}